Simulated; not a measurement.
{"formula": "Sr3Pt4Ga4", "space_group": "Immm", "property": "Bader charges", "method": {"name": "r²SCAN, with Bader's analysis of the density", "program": "our DFT code", "known_error": "In our tests on over 100 crystals, our DFT code's and VASP's mean charges of an element differed by 0.01 e in the median, and by about 0.3 e at most, in perchlorates, where our DFT code's match a calculation with all the electrons."}, "notes": ["Sites are numbered by element in the order of the structure's list, and are given only where an element's atoms differ by 0.05 e or more.", "A Bader charge is not an oxidation state: in a salt it's usually smaller, and in an alloy it also counts how the atoms share the space.", "Our own script averages the atoms' charges, and gives any maximum of the density on a bond between two like atoms of a non-metal or metalloid to those atoms.", "Electrons between the atoms, as in an electride, count as an atom's unless the density has a maximum there.", "The values leave out spin–orbit coupling."], "structure": {"cell": {"a": 4.451, "b": 4.332, "c": 25.375}, "sites": [["Sr", "2a", 0, 0, 0], ["Sr", "4j", 0.5, 0, 0.3529], ["Pt", "4i", 0, 0, 0.4468], ["Pt", "4j", 0.5, 0, 0.1989], ["Ga", "4i", 0, 0, 0.2482], ["Ga", "4j", 0.5, 0, 0.1007]], "relaxed_in": "r²SCAN", "starting_structure": "a calculated one from the Alexandria database"}, "values": {"mean_charges_e": {"Sr": 1.42, "Pt": -1.38, "Ga": 0.32}, "charges_of_unlike_sites_e": {"Pt1": -1.3, "Pt2": -1.46, "Ga1": 0.49, "Ga2": 0.14}, "mean_basin_volumes_Å3": {"Sr": 18.8, "Pt": 29.4, "Ga": 17.7}}, "ground_state": {"method": "r²SCAN", "program": "our DFT code", "energy_above_hull_meV_per_atom": 21, "magnetic_order": "none"}, "run_times": {"this_property": ["Our DFT code, r²SCAN single point with Bader charges (11 atoms, 400 k-points): 13 s on 16 vCPUs (AMD EPYC)."]}}